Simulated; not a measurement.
{"formula": "TmNi2B2C", "space_group": "I4/mmm", "property": "relaxed structure and ground state", "method": {"name": "vdW-DF-cx", "program": "VASP 6.6.1", "in_general": "The crystal is relaxed with density functional theory in VASP, a plane-wave PAW code, using vdW-DF-cx, a nonlocal van der Waals functional, with spin. DFT starts from a learned potential's guess (PET-MAD or PET-OMat) where that lies near the starting structure, and from the starting structure too where the guess goes far. A few collinear magnetic orders are tried wherever a moment survives, and the relaxation keeps the starting symmetry unless such an order lowers it. All this is at 0 K, for perfectly ordered crystals, without zero-point energy, spin–orbit coupling or a Hubbard U. VASP gives the energies, forces and stresses, and our own optimiser moves the atoms and the cell, with the stress corrected for the finite cutoff.", "caveats": ["Holding 4f in the core can leave false steps in formation energy against La and Lu, which keep it in the valence. We haven't measured them in vdW-DF-cx. A frozen 4f shell overstates the lanthanides' contraction. In our r²SCAN tests against measured cells, insulators' volumes were typically 2% too large with Pr or Nd and 1 to 2% too small with Dy to Tm, against 0.5% too large with Y, La or Lu.", "Our PAW files hold the 4f electrons of Tm in the core, as those of a trivalent ion, so its 4f moments and levels are left out unless a method treats that shell by name."]}, "notes": ["Tm is calculated as trivalent, with its 4f electrons held in the core, so their moment and levels are left out.", "Holding 4f in the core can leave false steps in formation energy against La and Lu, which keep it in the valence. We haven't measured them in vdW-DF-cx. A frozen 4f shell overstates the lanthanides' contraction. In our r²SCAN tests against measured cells, insulators' volumes were typically 2% too large with Pr or Nd and 1 to 2% too small with Dy to Tm, against 0.5% too large with Y, La or Lu."], "values": {"volume_Å3_per_atom": 10.47, "density_g_per_cm3": 8.46, "formation_energy_eV_per_atom": -0.575, "band_gap_eV": 0.0, "magnetic_order_without_4f_moments": "none"}, "structure": {"cell": {"a": 3.465, "c": 10.462}, "sites": [["Tm", "2a", 0, 0, 0], ["Ni", "4d", 0, 0.5, 0.25], ["B", "4e", 0, 0, 0.3574], ["C", "2b", 0, 0, 0.5]], "relaxed_in": "vdW-DF-cx", "starting_structure": "a calculated one from the Materials Project", "before_relaxation": {"space_group": "I4/mmm", "cell": {"a": 3.493, "c": 10.482}, "sites": [["Tm", "2a", 0, 0, 0], ["Ni", "4d", 0, 0.5, 0.25], ["B", "4e", 0, 0, 0.358], ["C", "2b", 0, 0, 0.5]]}}, "notes_on_the_results": {"notes": ["Relaxed TmNi₂B₂C: space group I4/mmm, 6 atoms in the primitive cell, 10.47 Å³ per atom, 8.46 g/cm³", "Neighbours: Tm has 4 C at 2.45 Å, 8 B at 2.87 Å, 8 Ni at 3.14 Å and 4 Tm at 3.46 Å. Ni has 4 B at 2.07 Å, 4 Ni at 2.45 Å and 4 Tm at 3.14 Å [NiB₄ tetrahedron, angles 107 to 114°]. B has 1 C at 1.49 Å and 4 Ni at 2.07 Å. C has 2 B at 1.49 Å (180° apart) and 4 Tm at 2.45 Å.", "Formation energy: −0.575 eV per atom, from hcp Tm (space group P6_3/mmc), ferromagnetic fcc Ni (space group Fm-3m), α-rhombohedral B (space group R-3m) and graphite (space group P6_3/mmc).", "Magnetism: no moments. No lower state came from starting with parallel or opposed spins. Tm's 4f moment is left out, since its 4f electrons are held in the core.", "Band gap (vdW-DF-cx): none, so it is a metal. The density of states at the Fermi level, averaged over about 0.1 eV, is 0.58 per eV per atom."]}, "run_times": {"this_calculation": ["VASP, vdW-DF-cx single point, 12 runs: from 27 s (6 atoms, 400 k-points, light settings) to 2.5 min (12 atoms, 200 k-points, spin-polarised, light settings) on 16 vCPUs (AMD EPYC), summing to 16 min.", "The learned potential PET-OMat, finite-difference Hessian to precondition DFT's relaxation, 2 runs (6 atoms): 8 to 9 s each on 4 vCPUs (AMD EPYC).", "VASP, vdW-DF-cx relaxation, 2 runs (6 atoms, 3 steps): 1.7 min (800 k-points) and 1.8 min (288 k-points) on 16 vCPUs (AMD EPYC).", "VASP, vdW-DF-cx single point with band energies (6 atoms, 800 k-points, bands at 172 k-points): 58 s on 16 vCPUs (AMD EPYC).", "Together these used 5.3 vCPU-hours."]}}